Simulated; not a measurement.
{"formula": "VW2Mo", "space_group": "Immm", "property": "electric field gradients and quadrupole couplings", "method": {"name": "r²SCAN", "program": "dft", "known_error": "In our tests on 74 crystals, 83 quadrupole couplings of various elements lay typically 10% from the measured ones, and within 25% four times in five, though small ones can be far off."}, "notes": ["The gradients are for atoms at rest. Vzz is the tensor's principal value of largest size. A coupling is the size of eQVzz/h, for the isotope's tabulated quadrupole moment Q (Stone, IAEA, INDC(NDS)-0833, 2021).", "Spin–orbit coupling is left out, which can move the gradients at and beside W. In our tests it moved some heavy elements' by next to nothing, and Bi's in Bi₂Se₃ by over half.", "We haven't compared a gradient at W with measurement, so the known error doesn't cover it."], "caution": "Some of these results are doubtful; see the notes after them.", "structure": {"cell": {"a": 3.119, "b": 4.413, "c": 8.812}, "sites": [["V", "2a", 0, 0, 0], ["W", "4j", 0.5, 0, 0.2499], ["Mo", "2c", 0.5, 0.5, 0]], "relaxed_in": "r²SCAN", "starting_structure": "a calculated one from the Alexandria database"}, "values": {"sites": {"V": {"Vzz_1e21_V_per_m2": 0.68, "asymmetry": 0.81, "Vzz_axis": "along b", "isotope": "51V", "quadrupole_coupling_size_MHz": 0.861, "highest_NQR_line_MHz": 0.171}, "W": {"Vzz_1e21_V_per_m2": -4.88, "asymmetry": 0.99}, "Mo": {"Vzz_1e21_V_per_m2": -2.5, "asymmetry": 0.66, "isotope": "95Mo", "quadrupole_coupling_size_MHz": 1.33, "highest_NQR_line_MHz": 0.372}}}, "ground_state": {"method": "r²SCAN", "program": "dft", "energy_above_hull_meV_per_atom": 7, "magnetic_order": "none"}, "notes_on_the_results": {"notes": ["By Löwdin's projections, V's d orbitals hold 3.89 electrons, and dxy + dx²−y² − (dxz + dyz)/2 − dz² is +0.02, with z along the axis of Vzz. These counts move charge from anions to cations, so they compare only between sites with like neighbours, and to about 0.03 electron. A positive imbalance makes Vzz more positive, but uneven p orbitals, which aren't counted, often outweigh it.", "At W and Mo, a coarser mesh of k-points may change the gradient by up to a quarter, or by 0.04 × 10²¹ V/m² where it is small.", "Where the asymmetry is near 1, Vzz's sign and axis say little."]}, "run_times": {"this_property": ["r²SCAN single point with electric field gradients, 2 runs (4 atoms): 15 s (7,680 k-points) and 27 s (16,875 k-points) on 16 vCPUs (AMD EPYC).", "r²SCAN single point (4 atoms, 3,645 k-points): 36 s on 4 vCPUs (AMD EPYC).", "Together these used 14 vCPU-minutes."]}}